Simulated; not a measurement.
{"formula": "ZrAuGaAl", "space_group": "Pmmm", "property": "electric field gradients and quadrupole couplings", "method": {"name": "r²SCAN", "program": "dft", "known_error": "These runs use's own PAW data, which differ from the ground state's."}, "notes": ["The gradients are for atoms at rest. Vzz is the tensor's principal value of largest size. A coupling is the size of eQVzz/h, for the isotope's tabulated quadrupole moment Q (Stone, IAEA, INDC(NDS)-0833, 2021).", "Spin–orbit coupling is left out, which can move the gradients at and beside Au. In our tests it moved some heavy elements' by next to nothing, and Bi's in Bi₂Se₃ by over half."], "caution": "Some of these results are doubtful; see the notes after them.", "values": {"sites": {"Zr": {"Vzz_1e21_V_per_m2": -1.34, "asymmetry": 0.52, "isotope": "91Zr", "quadrupole_coupling_size_MHz": 5.7, "highest_NQR_line_MHz": 1.63}, "Au": {"Vzz_1e21_V_per_m2": 20.1, "asymmetry": 0.42, "Vzz_axis": "along a", "isotope": "197Au", "quadrupole_coupling_size_MHz": 265, "highest_NQR_line_MHz": 137}, "Ga": {"Vzz_1e21_V_per_m2": 9.55, "asymmetry": 0.19, "isotope": "69Ga", "quadrupole_coupling_size_MHz": 39.5, "highest_NQR_line_MHz": 19.9}, "Al": {"Vzz_1e21_V_per_m2": 2.73, "asymmetry": 0.19, "isotope": "27Al", "quadrupole_coupling_size_MHz": 9.67, "highest_NQR_line_MHz": 2.88}}}, "structure": {"cell": {"a": 3.978, "b": 4.084, "c": 4.288}, "sites": [["Zr", "1a", 0, 0, 0], ["Au", "1g", 0, 0.5, 0.5], ["Ga", "1f", 0.5, 0.5, 0], ["Al", "1d", 0.5, 0, 0.5]], "relaxed_in": "r²SCAN", "starting_structure": "a calculated one from the Alexandria database"}, "ground_state": {"method": "r²SCAN", "program": "dft", "energy_above_hull_meV_per_atom": 46, "magnetic_order": "none"}, "notes_on_the_results": {"notes": ["By Löwdin's projections in the DFT code, Au's d orbitals hold 9.54 electrons, and dxy + dx²−y² − (dxz + dyz)/2 − dz² is −0.04, with z along the axis of Vzz. These counts move charge from anions to cations, so they compare only between sites with like neighbours, and to about 0.03 electron. A positive imbalance makes Vzz more positive, but uneven p orbitals, which aren't counted, often outweigh it.", "The gradient at Au is less sure than the known error says. Those of linear gold(I) were 11 to 38% too small, and those of square-planar gold(III) up to 1.9 mm/s off, most of all where the measured one is near zero.", "At Zr, Ga and Al, a coarser mesh of k-points may change the gradient by up to a quarter, or by 0.04 × 10²¹ V/m² where it is small."]}, "run_times": {"this_property": ["r²SCAN single point with electric field gradients (4 atoms, 13,832 k-points): 3.0 min on 4 vCPUs (Intel Xeon).", "r²SCAN single point with electric field gradients on a coarser k-mesh as a check (4 atoms, 5,760 k-points): 64 s on 4 vCPUs (Intel Xeon).", "r²SCAN single point (4 atoms, 2,904 k-points): 22 s on 4 vCPUs (AMD EPYC).", "Together these used 18 vCPU-minutes."]}}